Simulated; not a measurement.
{"formula": "Cs2SnI6", "space_group": "Fm-3m", "property": "the band gap in LAK, TASK, mTASK or HLE17, semilocal stand-ins for a hybrid", "method": {"name": "a meta-GGA made for gaps, starting from the crystal as relaxed in r²SCAN+rVV10", "program": "VASP 6.6.1", "settings": {"functional": "HLE17"}, "run_in": "HLE17", "in_general": "Each meta-GGA is self-consistent on the ground state's structure and magnetic order, without spin–orbit coupling. In our tests against measured gaps, mean errors for s–p semiconductors and wide-gap insulators were: TASK +0.1 and −0.5 eV, mTASK +0.4 and +0.5, LAK −0.2 and −2.4, HLE17 −0.3 and −1.7, and r²SCAN −0.6 and −2.5. All were low for oxides with empty d shells, and TASK averaged −0.7 in oxides and fluorides. VASP gives the levels, and our own scripts find the band edges. Any check in GPAW calls Libxc through a wrapper of our own for LAK and HLE17, and makes some of its PAW files afresh.", "caveats": ["HLE17's authors scaled its exchange and correlation empirically, partly to match semiconductors' measured band gaps, and this crystal may have been among those used."]}, "values": {"band_gap_in_HLE17_in_eV": 0.38, "excess_of_the_least_direct_gap_over_the_band_gap_in_HLE17_in_eV": 0}, "structure": {"cell": {"a": 11.613}, "sites": [["Cs", "8c", 0.25, 0.25, 0.25], ["Sn", "4a", 0, 0, 0], ["I", "24e", 0.2474, 0, 0]], "relaxed_in": "r²SCAN+rVV10", "starting_structure": "a measured one from the Crystallography Open Database"}, "notes_on_the_results": {"notes": ["Band gap in HLE17, by VASP, on the structure that r²SCAN+rVV10 gave: 0.38 eV, direct, at Γ.", "Band gap in r²SCAN+rVV10 itself, by our DFT code in the ground state: 0.26 eV, direct, at Γ."]}, "run_times": {"this_calculation": ["VASP, HLE17 ground state and band-edge search (9 atoms, 4×4×4 k-mesh): 1.9 min on 16 vCPUs (Intel Xeon)."]}}